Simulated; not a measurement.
{"formula": "BiCoO3", "space_group": "Pnma", "property": "electric field gradients and quadrupole couplings", "method": {"name": "r²SCAN+U (U = 2.3 eV on Co)", "program": "dft", "known_error": "In our tests on 74 crystals, none a known magnet or with a U, 83 quadrupole couplings lay typically 10% from the measured ones, but small ones can be far off, and in four salts with nearly degenerate d orbitals Fe's Mössbauer splittings were mostly 1.6 to 3 times too large."}, "notes": ["The gradients are for atoms at rest. Vzz is the tensor's principal value of largest size. A coupling is the size of eQVzz/h, for the isotope's tabulated quadrupole moment Q (Stone, IAEA, INDC(NDS)-0833, 2021, and for Bi arXiv:2503.19488). A site's number counts its element's sites in the structure's order. The gradients are calculated with harder PAW data than usual, which can change the gradients at elements other than Bi by about a tenth.", "Spin–orbit coupling is left out, which can move the gradients at and beside Bi. In our tests it moved some heavy elements' by next to nothing, and Bi's in Bi₂Se₃ by over half.", "The gradients are those of the magnetic state, whose order, uneven filling of the orbitals or slight distortion can give a site a gradient or an asymmetry that the structure's symmetry forbids. Where it makes a site's atoms differ, the largest is given. An NQR line leaves out the hyperfine field of that order, which would split it.", "The remaining notes are on the crystal's structure and ground state.", "In our tests on oxides, the gap in r²SCAN with a U missed measured ones by 0.5 eV on average, and was about as often too wide as too narrow.", "r²SCAN+U can choose the wrong magnetic order, or give one to a crystal that really has none."], "caution": "The crystal's structure or ground state is in some doubt; see the notes after the results.", "structure": {"cell": {"a": 5.529, "b": 7.914, "c": 5.389}, "sites": [["Bi", "4c", 0.0486, 0.25, 0.4982], ["Co", "4a", 0, 0, 0], ["O", "4c", 0.4695, 0.25, 0.5957], ["O", "8d", 0.2078, 0.5405, 0.6813]], "relaxed_in": "r²SCAN+U (U = 2.3 eV on Co)", "starting_structure": "a calculated one from the Materials Project"}, "values": {"sites": {"Bi": {"Vzz_1e21_V_per_m2": -19.6, "asymmetry": 0.72, "Vzz_axis": "at 25° to its shortest bond (to O)", "isotope": "209Bi", "quadrupole_coupling_size_MHz": 200, "highest_NQR_line_MHz": 31.8}, "Co": {"Vzz_1e21_V_per_m2": 12.9, "asymmetry": 0.22, "isotope": "59Co", "quadrupole_coupling_size_MHz": 131, "highest_NQR_line_MHz": 28.0}, "O1": {"Vzz_1e21_V_per_m2": -3.17, "asymmetry": 0.2, "isotope": "17O", "quadrupole_coupling_size_MHz": 1.96, "highest_NQR_line_MHz": 0.583}, "O2": {"Vzz_1e21_V_per_m2": 3.5, "asymmetry": 0.26, "isotope": "17O", "quadrupole_coupling_size_MHz": 2.17, "highest_NQR_line_MHz": 0.641}}}, "ground_state": {"method": "r²SCAN+U", "program": "dft", "energy_above_hull_meV_per_atom": 102, "magnetic_order": "antiferromagnetic", "kind_of_order_is_decided_in_this_method": false}, "notes_on_the_results": {"notes": ["By Löwdin's projections, Bi's p orbital along the axis of Vzz holds 0.55 electrons, and the two across it 0.53 each on average. These counts move charge from anions to cations, so they compare only between sites with like neighbours, and to about 0.03 electron. In our tests an imbalance of under 0.2 electron followed the gradient poorly.", "The remaining notes are on the crystal's structure and ground state.", "Another structure of this formula, one from the Materials Project in space group P4mm, lies 59 meV per atom below the crystal.", "The electrons with a U may settle in several states, and this is the lowest that a search found in this cell."]}, "run_times": {"this_property": ["r²SCAN+U single point with electric field gradients (20 atoms, 180 k-points, spin-polarised, 800 eV cutoff): 1.8 min on 16 vCPUs (AMD EPYC).", "r²SCAN+U single point (20 atoms, 180 k-points, spin-polarised): 52 s on 16 vCPUs (AMD EPYC).", "Together these used 42 vCPU-minutes."]}}